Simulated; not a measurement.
{"formula": "Y2Si(PO4)2(P2O7)", "space_group": "P2_12_12", "property": "spin–orbit splittings at the band edges", "method": {"name": "r²SCAN with spin–orbit coupling", "program": "dft", "known_error": "In our tests on 11 semiconductors with no atom heavier than tellurium, r²SCAN's split-off energies were typically 5% under the measured ones (in Carrier and Wei, arXiv:cond-mat/0403409), while its gaps are usually too narrow, and its spin splittings have had only one test against measurement (Sakano et al., arXiv:1205.3005)."}, "notes": ["The bands, and so the gap, were made self-consistent with spin–orbit coupling, with no atom moved.", "Coordinates of k are in the reciprocal axes of the conventional cell.", "The remaining notes are on the crystal's structure and ground state.", "A crystal with this formula and space group has been made, but this one began from another, predicted structure, and needn't have the same arrangement of atoms.", "The gap in r²SCAN is typically 20 to 30% too narrow, by our tests."], "structure": {"cell": {"a": 7.007, "b": 16.355, "c": 5.46}, "sites": [["Y", "4c", 0.0938, 0.2837, 0.1324], ["Si", "2a", 0, 0, 0.5374], ["P", "4c", 0.088, 0.1692, 0.686], ["P", "4c", 0.1349, 0.4273, 0.6508], ["O", "2b", 0, 0.5, 0.5705], ["O", "4c", 0.0773, 0.7922, 0.8308], ["O", "4c", 0.0718, 0.0726, 0.7177], ["O", "4c", 0.0931, 0.3982, 0.9035], ["O", "4c", 0.087, 0.1856, 0.4152], ["O", "4c", 0.1225, 0.3655, 0.4514], ["O", "4c", 0.1645, 0.97, 0.3504], ["O", "4c", 0.2354, 0.6986, 0.1749]], "relaxed_in": "r²SCAN", "starting_structure": "a calculated one from the Open Quantum Materials Database"}, "values": {"r²SCAN_gap_without_the_coupling_eV": 6.42, "r²SCAN_gap_with_the_coupling_eV": 6.42, "valence_top_at": "zone-boundary point k = (0, 0, 0.5)", "conduction_bottom_at": "Γ", "valence_spin_splitting_meV": 0, "conduction_spin_splitting_meV": 0, "conduction_spin_splitting_coefficient_α_eV_Å": "under 0.05"}, "ground_state": {"method": "r²SCAN", "program": "dft", "energy_above_hull_meV_per_atom": 11, "magnetic_order": "none"}, "notes_on_the_results": {"notes": ["Without the coupling, neither edge is a threefold level that lies clear of the other bands, so no split-off energy is given.", "Spins at the valence edge: the band's two branches lie within 1 meV of each other. At the zone-boundary point k = (0, 0, 0.5) the level is fourfold, or nearly, so no one linear coefficient describes it.", "Spins at the conduction edge: the band's two branches lie within 1 meV of each other. Near Γ they have no splitting that is linear in k, or one with a coefficient under 0.05 eV Å."]}, "run_times": {"this_property": ["r²SCAN+SOC single point with band energies (44 atoms, 18 k-points, with a search for the band edges over many further k-points): 4.2 min on 16 vCPUs (AMD EPYC)."]}}